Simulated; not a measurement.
{"formula": "CrCo5", "space_group": "Amm2", "property": "plasma frequency and Fermi velocity", "method": {"name": "r²SCAN", "program": "The DFT code and BoltzTraP2 26.3.1", "known_error": "In our tests on 28 metals, its plasma frequencies missed the measured ones by 13% in the median and were mostly too high, most of all in the magnets Fe and FeSn, at 1.7 and 2.6 times the measured."}, "notes": ["BoltzTraP2 interpolated the bands from 518 irreducible k-points. The sums over the Fermi surface are at 300 K, without spin–orbit coupling. The plasma frequency is Drude's, unscreened. All electrons are taken to have one mean free path λ, which isn't calculated. Correlations that make electrons heavier are left out.", "These are the figures of the magnetic order that is given, and can change much with that order.", "The remaining notes are on the crystal's structure and ground state.", "r²SCAN puts the magnetic metals Cr, Fe and Co too low in energy beside many of their compounds, so one that has been made can seem unstable, most of all where that element is among its competing phases.", "r²SCAN can give a metal moments that are too large, or that the real one lacks, and can choose the wrong order."], "values": {"plasma_frequency_eV": 4.68, "rms_fermi_velocity_1e5_m_per_s": 3.26, "resistivity_times_mean_free_path_1e-16_ohm_m2": 7.77, "lowest_plasma_frequency_eV": 3.42, "highest_plasma_frequency_eV": 5.31, "resistivity_times_mean_free_path_along_best_axis_1e-16_ohm_m2": 6.17, "resistivity_times_mean_free_path_along_worst_axis_1e-16_ohm_m2": 14.5, "spin_polarisation_of_current_percent": -6}, "structure": {"cell": {"a": 3.999, "b": 2.505, "c": 13.004}, "sites": [["Cr", "2a", 0, 0, 0], ["Co", "2a", 0, 0, 0.3311], ["Co", "2a", 0, 0, 0.6688], ["Co", "2b", 0.5, 0, 0.112], ["Co", "2b", 0.5, 0, 0.4409], ["Co", "2b", 0.5, 0, 0.7777]], "relaxed_in": "r²SCAN", "starting_structure": "a calculated one from the Alexandria database"}, "ground_state": {"method": "r²SCAN", "program": "dft", "energy_above_hull_meV_per_atom": 166, "magnetic_order": "ferrimagnetic"}, "notes_on_the_results": {"notes": ["The plasma frequency is 5.31 eV along b, 5.08 along a and 3.42 along c, with a root mean square of 4.68.", "The resistivity times λ is 6.17 × 10⁻¹⁶ Ω m² along a, 6.45 along b and 14.5 along c, with a harmonic mean of 7.77.", "The mean plasma frequency is 3.21 eV for the majority spin and 3.41 eV for the minority spin, which add in squares. In these sums the two spins have 0.25 and 0.61 states per eV and atom, with root-mean-square velocities of 4.18 and 2.81 × 10⁵ m/s. With one relaxation time, the current's spin polarisation is 6%, in favour of the minority spin."]}, "run_times": {"this_property": ["r²SCAN single point with band energies, 3 runs (6 atoms, 1,280 k-points, spin-polarised): from 22 s (bands at 190 k-points) to 28 s (bands at 320 k-points) on 16 vCPUs (AMD EPYC), summing to 78 s.", "BoltzTraP2, band interpolation and Boltzmann transport, 2 runs (6 atoms): 11 s (16 bands, 190 irreducible k-points) and 12 s (17 bands, 518 irreducible k-points) on 4 vCPUs (AMD EPYC).", "Together these used 22 vCPU-minutes."]}}